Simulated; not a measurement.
{"formula": "Y4GeS3", "space_group": "I4/mmm", "property": "Bader charges", "method": {"name": "r²SCAN, with Bader's analysis of the density", "program": "our DFT code", "known_error": "In our tests on over 100 crystals, our DFT code's and VASP's mean charges of an element differed by 0.01 e in the median, and by about 0.3 e at most, in perchlorates, where our DFT code's match a calculation with all the electrons."}, "notes": ["A Bader charge is not an oxidation state: in a salt it's usually smaller, and in an alloy it also counts how the atoms share the space.", "Our own script averages the atoms' charges, and gives any maximum of the density on a bond between two like atoms of a non-metal or metalloid to those atoms.", "Electrons between the atoms, as in an electride, count as an atom's unless the density has a maximum there."], "caution": "The crystal's structure or ground state is in some doubt; see the notes after the results.", "structure": {"cell": {"a": 5.625, "c": 11.271}, "sites": [["Y", "4c", 0, 0.5, 0], ["Y", "4e", 0, 0, 0.2488], ["Ge", "2a", 0, 0, 0], ["S", "2b", 0, 0, 0.5], ["S", "4d", 0, 0.5, 0.25]], "relaxed_in": "r²SCAN", "starting_structure": "a calculated one from the Alexandria database"}, "values": {"mean_charges_e": {"Y": 1.76, "Ge": -2.13, "S": -1.63}, "mean_basin_volumes_Å3": {"Y": 15.5, "Ge": 32.9, "S": 27.8}}, "ground_state": {"method": "r²SCAN", "program": "our DFT code", "energy_above_hull_meV_per_atom": 0, "magnetic_order": "none"}, "notes_on_the_results": {"notes": ["The remaining notes are on the crystal's structure and ground state.", "Learned potentials relaxed some other structures of this formula and put them higher, and DFT didn't calculate them, so one may still be lower."]}, "run_times": {"this_property": ["Our DFT code, r²SCAN single point with Bader charges (8 atoms, 600 k-points): 21 s on 4 vCPUs (AMD EPYC)."]}}